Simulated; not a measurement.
{"property": "core-level binding energies and their shifts (XPS)", "surface": "bare Ru(0001)", "species": "WCl5 (tungsten pentachloride), adsorbed whole. Its W is bonded to 3 Ru of the surface; 2 of its Cl are each bonded to 1 Ru of the surface; 2 of its Cl are each bonded to 2 Ru of the surface.", "structure_from": "r²SCAN+rVV10 in our DFT code relaxed it, after a search with a learned potential. It's the lowest structure found in which the adsorbate stays whole, but the search also met a lower product of a reaction. In that functional it lies at -5.34 eV from the clean slab and the free adsorbate.", "series": ["Core levels after adsorption of compounds of W on bare Ru(0001), changing the ligands", "Core levels after adsorption of the compounds MCl5 on bare Ru(0001), changing the central atom M", "Core levels after adsorption of WCl5 on the close-packed faces of bare metals, changing the metal", "Core levels after adsorption of WCl5 on the metals, nitrides and oxides that meet in selective deposition, changing the surface", "Core levels after adsorption of WCl5 on Ru(0001), changing how the surface is ended"], "slab": "The slab was cut from the bulk crystal, with 4 atomic layers. The lowest 2 are held at the bulk's places. Here its cell has 64 Ru, W and 5 Cl in all, on 1.01 nm², which makes 0.99 of the added species per nm².", "definition": "A binding energy is the energy that takes one electron out of that atom's core shell, with the other electrons relaxed and the nuclei held, as in the main line of an X-ray photoelectron spectrum (XPS). It counts from the Fermi level. For a shift from a gas, the clean face's work function is added. A shift is this line less the other, so that a positive one is a higher binding energy. Its initial-state part is the change in the depth of the shell's Kohn–Sham level without a hole, and its final-state part is the rest, which is negative where the hole is better screened. Satellites, multiplets and vibrations are left out.", "method": "Plane-wave PAW DFT in VASP 6.6.1, in r²SCAN, RPBE and PBEsol, all on that one structure, with a cutoff of 450 eV, real-space projectors, Gaussian smearing of 0.15 eV, a shifted 3×3 mesh, and the Coulomb kernel cut off across the vacuum. The PAW files are Ru, W_sv_GW and Cl_GW. Each energy is the difference of two self-consistent total energies, with and without the hole (ΔSCF). The hole is spherical and has no spin, and the rest of the core is frozen. The runs are spin-polarised, with a free moment. The electron goes to the Fermi level. Our own classical correction, for a charge and its mirror image with the calculated dipole, takes out the repulsion of the hole's periodic images. Where a run lost the species' moment, it was started again with a moment held at first and then freed, and the lower state is used, unless that start failed or strongly magnetised the slab. Charges are Bader's, from critic2, and count the hole's own. They're only a rough guide to a shift, since a hole makes its atom's basin swell, and the border between two atoms of one element moves easily. So a species' gain of Bader electrons overstates what the hole draws from the slab, most of all where its atom is bonded to the surface. A bond here is a distance within about 0.4 Å of the sum of two covalent radii.", "scale": "The calculation gives only differences, so each functional is made to match one measured line of each element, which no shift depends on: W 4f7/2 at 31.4 eV from the Fermi level in tungsten (as given by the X-Ray Data Booklet); Cl 2p3/2 at 207.39 eV in HCl gas (as given by Beach, 1985); Ru 3d5/2 at 280 eV from the Fermi level in ruthenium (as given by the X-Ray Data Booklet).", "known_errors": "Our lab check was on faces of metals, clean and with atoms or small molecules. r²SCAN missed 19 measured shifts of the substrate's own top atoms by 0.07 eV on average, or 20% of their mean size (RPBE by 0.06 eV and PBEsol by 0.06 eV), and by 0.1 at most, and had the right sign in 15 of the 15 of 0.2 eV or more. It missed 34 binding energies by 0.20 eV on average, or 0.05% (RPBE by 0.26 eV and PBEsol by 0.27 eV), and by 0.7 at most. In a change of those from one species or surface to another it missed by 0.29 eV, or 23% of the changes' mean size. That met our own marks. It had no case like this one, with such a species on this sort of substrate, so these values' errors may be larger. A transition metal's own line in a compound is less sure: r²SCAN missed 6 measured shifts of Ti, Cr, Fe and Co between gases by 0.45 eV on average, or 18% (HSE06 by 0.30 eV). The scale of W is set in a metallic crystal, and carries over to other materials less well. On such scales r²SCAN's binding energies of gases were off from measurements by -0.1 to +0.1 eV for Sn, -1.2 to -0.3 eV for Ti, -1.1 to -0.3 eV for Cr, +0.3 to +0.4 eV for Fe and +0.2 to +0.9 eV for Co (at most 0.3%), and no other element was tested. A distance between such a line and another element's has that error too, and shifts between like compounds should be surer. On the molecules by which we chose the PAW files, r²SCAN's shifts differed on average from those of all-electron PySCF, whose whole core relaxes, by 0.07 eV for W (1%; 4 molecules; 0.03 eV in the final-state part alone), 0.09 eV for Cl (3%; 7 molecules; 0.03 eV in the final-state part alone) and 0.34 eV for Ru (5%; 3 molecules; 0.07 eV in the final-state part alone). In tests on Al, Cu or Ru, a line moved by 0.02 eV on average and 0.07 at most with the holes twice as far apart, at the same coverage (6 holes, in PBEsol); by 0.01 eV on average and 0.02 at most with a finer k-mesh (6 holes, in PBEsol); by 0.04 eV on average and 0.14 at most with a cutoff of 600 eV and exact projectors (6 holes, in r²SCAN). At the top of a tall species the holes' distance moved one by 0.11 eV. No thicker slab of a metal was tested. No shift of a surface species from a free molecule was checked against measurements, and such a one also has the error of the face's vacuum level. The lines are for this coverage, and include the field of the species in the other cells. In three PBEsol tests outside metals, a quarter of the coverage moved a line by 0.14 to 0.37 eV, or 14 to 27% of the species' change to the vacuum level. A line also depends on its structure: bonds 0.02 Å shorter moved one molecule's Hf 4f by 0.22 eV.", "substrate": {"about": "Its own lines are of a hole in a supercell of 96 atoms of the bulk crystal, at the slab's calculated lattice. The scales' crystals have lattices of their own, so even a pure metal's line can differ a little from the one that sets its scale.", "binding_energy_eV": {"Ru 3d5/2": {"r²SCAN": 279.99, "RPBE": 280.0, "PBEsol": 279.99}}, "clean_face's_work_function_eV": {"r²SCAN": 5.05, "RPBE": 4.87, "PBEsol": 5.17}, "work_function_with_the_species_in_r²SCAN_eV": 5.51}, "lines": [{"line": "W 4f7/2", "atom": "W1", "which_is": "W in WCl5, bonded to 5 Cl, and to 3 Ru of the surface", "atoms_like_it_with_itself": 1, "bond_lengths_ang": {"Cl": [2.34, 2.38, 2.38, 2.56, 2.56], "surface Ru": [2.47, 2.86, 2.86]}, "height_over_the_clean_face's_outermost_heavy_atom_ang": 2.2, "doubt": "The atom has a moment, so its measured line is split by the hole's spin, and this is only about the mean of those parts.", "binding_energy_eV": {"r²SCAN": 32.11, "RPBE": 32.02, "PBEsol": 32.0}, "shifts": [{"from": "free WF6's W bonded to 6 F", "eV": {"r²SCAN": -8.71, "RPBE": -8.3, "PBEsol": -8.01}, "initial-state_part_in_r²SCAN_eV": -4.36, "final-state_part_in_r²SCAN_eV": -4.35}], "in_r²SCAN": {"bader_charge_without_and_with_the_hole_e": [1.63, 1.18], "species'_gain_of_bader_electrons_with_the_hole": 1.24, "moment_without_and_with_the_hole_muB": [0.84, 0.01], "correction_for_the_hole's_images_already_included_eV": 0.0}}, {"line": "Cl 2p3/2", "atom": "Cl2", "which_is": "Cl in WCl5, bonded to W, and to 2 Ru of the surface", "atoms_like_it_with_itself": 2, "bond_lengths_ang": {"W": [2.56], "surface Ru": [2.48, 2.59]}, "height_over_the_clean_face's_outermost_heavy_atom_ang": 2.1, "binding_energy_eV": {"r²SCAN": 198.92, "RPBE": 199.01, "PBEsol": 199.07}, "shifts": [{"from": "free HCl's Cl bonded to H", "eV": {"r²SCAN": -3.42, "RPBE": -3.51, "PBEsol": -3.14}, "initial-state_part_in_r²SCAN_eV": 1.05, "final-state_part_in_r²SCAN_eV": -4.47}], "in_r²SCAN": {"bader_charge_without_and_with_the_hole_e": [-0.5, -0.04], "species'_gain_of_bader_electrons_with_the_hole": 0.68, "correction_for_the_hole's_images_already_included_eV": -0.01}}, {"line": "Cl 2p3/2", "atom": "Cl3", "which_is": "Cl in WCl5, bonded to W, and to Ru of the surface", "atoms_like_it_with_itself": 2, "bond_lengths_ang": {"W": [2.38], "surface Ru": [2.4]}, "height_over_the_clean_face's_outermost_heavy_atom_ang": 2.5, "binding_energy_eV": {"r²SCAN": 198.85, "RPBE": 198.92, "PBEsol": 198.95}, "shifts": [{"from": "free HCl's Cl bonded to H", "eV": {"r²SCAN": -3.49, "RPBE": -3.61, "PBEsol": -3.26}, "initial-state_part_in_r²SCAN_eV": 0.82, "final-state_part_in_r²SCAN_eV": -4.31}], "in_r²SCAN": {"bader_charge_without_and_with_the_hole_e": [-0.49, -0.02], "species'_gain_of_bader_electrons_with_the_hole": 0.71, "correction_for_the_hole's_images_already_included_eV": -0.01}}, {"line": "Cl 2p3/2", "atom": "Cl4", "which_is": "Cl in WCl5, bonded to W", "atoms_like_it_with_itself": 1, "bond_lengths_ang": {"W": [2.34]}, "height_over_the_clean_face's_outermost_heavy_atom_ang": 4.5, "doubt": "The hole draws much of an electron from the slab, although it lies over 4 Å above the surface. That state may be weak in a spectrum, whose main line would then lie higher.", "binding_energy_eV": {"r²SCAN": 197.55, "RPBE": 197.68, "PBEsol": 197.72}, "shifts": [{"from": "free HCl's Cl bonded to H", "eV": {"r²SCAN": -4.8, "RPBE": -4.84, "PBEsol": -4.5}, "initial-state_part_in_r²SCAN_eV": -0.93, "final-state_part_in_r²SCAN_eV": -3.87}], "in_r²SCAN": {"bader_charge_without_and_with_the_hole_e": [-0.54, 0.02], "species'_gain_of_bader_electrons_with_the_hole": 0.89, "correction_for_the_hole's_images_already_included_eV": -0.11}}, {"line": "Ru 3d5/2", "atom": "Ru5", "which_is": "surface Ru bonded to 9 Ru, and to Cl and W of the species", "atoms_like_it_with_itself": 2, "bond_lengths_ang": {"Ru": "2.65 to 2.77", "species Cl": [2.4], "species W": [2.86]}, "height_over_the_clean_face's_outermost_heavy_atom_ang": 0.1, "binding_energy_eV": {"r²SCAN": 279.77, "RPBE": 279.8, "PBEsol": 279.82}, "shifts": [{"from": "the substrate's own line", "eV": {"r²SCAN": -0.22, "RPBE": -0.19, "PBEsol": -0.17}, "initial-state_part_in_r²SCAN_eV": -0.19, "final-state_part_in_r²SCAN_eV": -0.03}], "in_r²SCAN": {"bader_charge_without_and_with_the_hole_e": [0.04, -0.24], "correction_for_the_hole's_images_already_included_eV": 0.0}}, {"line": "Ru 3d5/2", "atom": "Ru6", "which_is": "surface Ru bonded to 9 Ru, and to Cl of the species", "atoms_like_it_with_itself": 4, "bond_lengths_ang": {"Ru": "2.57 to 2.75", "species Cl": [2.59]}, "height_over_the_clean_face's_outermost_heavy_atom_ang": 0.0, "binding_energy_eV": {"r²SCAN": 279.64, "RPBE": 279.65, "PBEsol": 279.68}, "shifts": [{"from": "the substrate's own line", "eV": {"r²SCAN": -0.36, "RPBE": -0.34, "PBEsol": -0.31}, "initial-state_part_in_r²SCAN_eV": -0.3, "final-state_part_in_r²SCAN_eV": -0.06}], "in_r²SCAN": {"bader_charge_without_and_with_the_hole_e": [0.05, -0.22], "range_of_the_like_atoms'_initial-state_shifts_from_this_one_eV": [0.0, 0.05], "correction_for_the_hole's_images_already_included_eV": 0.0}}, {"line": "Ru 3d5/2", "atom": "Ru7", "which_is": "surface Ru bonded to 9 Ru, and to W of the species", "atoms_like_it_with_itself": 1, "bond_lengths_ang": {"Ru": "2.52 to 2.74", "species W": [2.47]}, "height_over_the_clean_face's_outermost_heavy_atom_ang": -0.1, "binding_energy_eV": {"r²SCAN": 279.71, "RPBE": 279.73, "PBEsol": 279.74}, "shifts": [{"from": "the substrate's own line", "eV": {"r²SCAN": -0.29, "RPBE": -0.26, "PBEsol": -0.25}, "initial-state_part_in_r²SCAN_eV": -0.29, "final-state_part_in_r²SCAN_eV": 0.0}], "in_r²SCAN": {"bader_charge_without_and_with_the_hole_e": [-0.07, -0.36], "moment_without_and_with_the_hole_muB": [-0.11, -0.02], "correction_for_the_hole's_images_already_included_eV": 0.0}}], "agreement_of_the_functionals": {"shifts_whose_sign_they_agree_on": 7, "shifts_whose_sign_they_disagree_on": 0, "their_mean_span": "0.27 eV, or 9% of the shifts' mean size"}, "clean_face's_top_atoms'_binding_energies_in_r²SCAN_eV": ["Ru bonded to 9 Ru, 0.0 Å deep: 279.65", "Ru bonded to 12 Ru, 2.0 Å deep: 280.16"], "structure": {"about": "In Å, with z along the outward normal. The atoms with lines are numbered, and the rest of the species and the slab's nearest atoms follow.", "cell_ang": [[10.788, 0.0, 0.0], [-5.394, 9.343, 0.0], [0.0, 0.0, 21.0]], "atoms": ["W1 0.00 0.00 0.00", "Cl2 -2.48 -0.64 -0.05", "Cl3 2.27 0.65 0.29", "Cl4 -0.42 0.24 2.29", "Ru5 1.91 0.48 -2.07", "Ru6 -3.51 0.44 -2.17", "Ru7 -0.82 0.48 -2.28", "Cl -0.70 2.46 -0.05", "Cl 0.58 -2.29 0.29", "Ru 0.54 -1.89 -2.07", "Ru -2.22 -1.87 -2.18", "Ru 0.51 2.86 -2.18", "Ru -0.81 -1.10 -4.25", "Ru 0.55 1.26 -4.25", "Ru -3.52 -1.08 -4.24", "Ru -2.20 1.27 -4.31", "Ru -2.13 2.82 -2.17", "Ru -4.86 1.25 -4.22", "Ru 1.86 -1.08 -4.21", "Ru 3.23 1.25 -4.24", "Ru 4.59 0.48 -2.20", "Ru -4.90 -1.88 -2.20", "Ru 3.25 -1.88 -2.21", "Ru 3.25 2.83 -2.19", "Ru -4.88 2.82 -2.19", "Ru -3.51 5.13 -2.20", "Ru 4.57 5.11 -2.19", "Ru 4.57 -4.16 -2.20"]}, "run_times": ["the ground state of a slab in VASP, in PBEsol and then RPBE and then r²SCAN (70 atoms): 4,469 s on 16 vCPUs (AMD EPYC).", "the ground state of a slab in VASP, in r²SCAN and then RPBE and then PBEsol (70 atoms): 2,342 s on 16 vCPUs (AMD EPYC).", "a core hole of a slab in VASP, in PBEsol and then RPBE and then r²SCAN, 7 runs (70 atoms): 3,358 to 10,498 s each on 16 vCPUs (AMD EPYC, Intel Xeon).", "a core hole of a slab in VASP, in r²SCAN and then RPBE and then PBEsol (70 atoms): 5,775 s on 16 vCPUs (AMD EPYC)."]}